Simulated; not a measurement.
{"formula": "MgNi3As2", "space_group": "C2/m", "property": "orbital make-up of the electronic states", "method": {"name": "r²SCAN, with Löwdin's projections of the states", "program": "our DFT code", "known_error": "In our tests on 61 crystals, our DFT code and VASP agreed within 0.05 eV on a centre and 1 point on a share nine times in ten, but another choice of orbitals often changes a share by 10 to 60% of itself, and typically moves a centre by 0.1 eV, or by 0.3 for an early metal's d and 0.7 for a metal's p."}, "notes": ["Our DFT code projects the states on free atoms' orbitals, made orthogonal by Löwdin's method, and our own script averages over energy, so counts and shares are approximate.", "A shell's centre is the mean energy of the middle 80% of its filled states, over all its element's atoms, and its marks are the means around their 10% and 90% points. Its count includes its share of the bonds, so a formally empty shell has one too.", "Energies are from the Fermi level, and states are counted down to −12 eV, or −17 for As 4s and As 4p. A shell may have gaps between its marks, so its centre is a mean and needn't be a level. Weight in a distant band can pull a mark far out, and the centre too.", "Densities of states are of both spins, and are converged to about 5%, except beside narrow peaks and in dips. Those at the Fermi level are averaged over about 0.1 eV, so beside a steep edge they take in its tail.", "The rest of the states lies in shells that aren't named, such as most elements' outer s, or in no orbital, as between the atoms. Most metals' empty p shells aren't projected on, so their neighbours' counts and shares take in part of that weight."], "structure": {"cell": {"a": 14.656, "b": 3.812, "c": 6.274, "beta": 110.06}, "sites": [["Mg", "4i", 0.1185, 0, 0.1432], ["Ni", "4i", 0.0749, 0, 0.6807], ["Ni", "4i", 0.3101, 0, 0.0973], ["Ni", "4i", 0.3519, 0, 0.516], ["As", "4i", 0.2359, 0, 0.7052], ["As", "4i", 0.4892, 0, 0.2236]], "relaxed_in": "r²SCAN", "starting_structure": "a calculated one from the Alexandria database"}, "values": {"filled_shells": {"Ni 3d": {"electrons_per_atom": 8.9, "centre_eV": -2.14, "lower_mark_eV": -4.0, "upper_mark_eV": -0.9}, "As 4s": {"electrons_per_atom": 1.7, "centre_eV": -12.29, "lower_mark_eV": -13.5, "upper_mark_eV": -6.9}, "As 4p": {"electrons_per_atom": 4.0, "centre_eV": -4.82, "lower_mark_eV": -7.0, "upper_mark_eV": -1.4}}, "states_at_the_fermi_level_per_eV_per_atom": 0.57, "mean_states_per_eV_per_atom_in_ranges_from_the_fermi_level": {"−1.5 to 0 eV": 0.93, "−0.3 to 0 eV": 0.53, "0 to 0.3 eV": 0.53, "0 to 1.5 eV": 0.37}, "shares_at_the_fermi_level_percent": {"Ni 3d": 66, "As 4p": 24, "As 4s": 3, "the rest": 8}, "states_at_the_fermi_level_per_eV_per_atom_of_its_element": {"Ni 3d": 0.75, "As 4s": 0.046, "As 4p": 0.4}}, "ground_state": {"method": "r²SCAN", "program": "our DFT code", "energy_above_hull_meV_per_atom": 90, "magnetic_order": "none"}, "notes_on_the_results": {"notes": ["Within 1.5 eV of the Fermi level the density of states, per eV and atom and averaged over about 0.1 eV, is highest (1.92) at −1.45 eV. Within 1.5 eV of the Fermi level it is lowest (0.20) at +0.90 eV.", "The remaining notes are on the crystal's structure and ground state.", "Another structure of this formula, one from Alexandria in space group C2/m too but with its atoms arranged differently, lies 78 meV per atom below the crystal."]}, "run_times": {"this_property": ["Our DFT code, r²SCAN single point with density of states (12 atoms, 600 k-points, 3,564-point k-mesh for the density of states): 2.5 min on 16 vCPUs (Intel Xeon)."]}}